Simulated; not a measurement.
{"material": "Ni₂P on GaN(0001)", "family": "contacts to nitride semiconductors", "design": {"semiconductor": "GaN", "face": "(0001)", "contact": "Ni2P"}, "name": "Ni₂P on GaN(0001)", "semiconductor": "GaN", "semiconductor_face": "(0001)", "contact": "Ni2P", "contact_structure": "relaxed from COD 1537576", "contact_space_group": "P-62m", "spin": "none, so any magnetic order is left out", "terminating_element": null, "segregated_element": null, "method": "Periodic cells of alternating semiconductor and contact, each with two interfaces and its own orientation of the contact, which takes the strain. The learned potential PET-MAD chose each cell's endings and arrangement. Our DFT code then relaxed all but the semiconductor's middle in r²SCAN (PAW, 480 eV). A barrier joins r²SCAN's Fermi level to the bulk's HSE06 band edges through the electrostatic potential in that middle, with spin–orbit coupling in the valence edge. It is the named face's, and the interface energy is the mean of that face's and the opposite one's. The interface energy is against the bulk semiconductor and the strained contact, whose strain energy is the learned potential's, at the chemical potentials given, which are in the middle of any range that is left free, and against the pure element for any added atoms. That with no reservoir has each cell at the potentials that favour it least, of those that the two crystals allow. A relaxation has settled once its forces are under 0.12 eV/Å and the next step promises under 0.03 eV, or once they are under 0.35 eV/Å and two steps have gained under 0.03 eV.", "check_against_measurements": {"summary": "This method failed its comparison with measurements on such contacts. Against published electron barriers of 13 contacts on GaN and AlN, it was 1.16 eV off (root mean square), though studies of n-type and p-type layers differ by more than that among themselves. Within one study, the difference between two contacts was 1.00 eV off, which is worse than the 0.42 eV of predicting none. AlGaN₂, BN, most compounds and interface energies are unchecked. That comparison came before the search was made to favour stoichiometric faces, and a rerun of most of its cases was still worse than predicting none. The calculated gaps of GaN and AlN are 3.15 and 5.61 eV, against a measured 3.43 (Liu et al., MRS Proceedings) and 6.02 (Physical Review B 82, 075208, 2010). So these values are this method's, and aren't known to be a real contact's.", "properties": {}}, "notes": ["on this polar face the barrier is rough, as the potential's slope in the semiconductor's middle is followed in a straight line to the face", "every interface is clean and at 0 K; the search lets the outer 3 to 4 Å of each crystal mix, which for a reactive metal can take up most or all of the contact, as that may be only 11 Å thick", "the search is short and can miss the lowest arrangement, and the barriers have no image lowering or band bending", "the k-mesh is shifted to leave out the zone's centre, so states at a band's very edge aren't sampled; a negative barrier means that the Fermi level lies in the band, and its size is rough", "VASP supplied the band edges' small steps from the k-mesh to the true extrema, and the spin–orbit shift", "in choosing the cells, any more or less N than a stoichiometric face has was priced at whichever end of the semiconductor's range of chemical potentials favours it least", "the search could add or remove outer atoms, so the element that meets the contact needn't be the one that usually ends this face"], "electron_barrier_eV": 1.38, "hole_barrier_eV": 1.77, "hse06_band_gap_eV": 3.15, "interface_energy_J_per_m2": 1.14, "interface_energy_with_no_reservoir_J_per_m2": 1.24, "values_are": "means over the cells", "cells_without_a_result": 0, "barrier_standard_error_eV": 0.19, "barrier_standard_error_is": "from the 0.27 eV by which such a contact's cells usually scatter", "chemical_potentials_against_the_elements_eV": {"Ga": -0.65, "N": -0.65, "Ni": -0.37, "P": -0.74}, "cells": [{"contact_face": "(10-10)", "contact_strains_percent": [-4.9, -5.0], "area_angstrom2": 35.2, "formula": "Ga36N36Ni39P20", "electron_barrier_eV": 1.43, "hole_barrier_eV": 1.73, "interface_energy_J_per_m2": 1.09, "rough_electron_barrier_at_the_opposite_face_eV": 0.41, "k_mesh": [6, 6, 1], "largest_force_eV_per_angstrom": 0.109, "relaxation_settled": true, "thickest_mixed_layer_angstrom": 0.0, "contact_atoms": 59, "contact_atoms_over_3.6_angstrom_from_the_semiconductors": 46, "structure_from_the_learned_potential": {"lattice_angstrom": [[6.377, 0.0, 0.0], [-3.188, 5.523, 0.0], [3.19, -0.769, 41.717]], "species": ["Ni", "Ni", "Ni", "Ni", "P", "P", "Ni", "Ni", "Ni", "Ni", "Ni", "P", "P", "N", "N", "N", "N", "Ga", "Ga", "Ga", "Ga", "N", "N", "N", "N", "Ga", "Ga", "Ga", "Ga", "N", "N", "N", "N", "Ga", "Ga", "Ga", "Ga", "N", "N", "N", "N", "Ga", "Ga", "Ga", "Ga", "N", "N", "N", "N", "Ga", "Ga", "Ga", "Ga", "N", "N", "N", "N", "Ga", "Ga", "Ga", "Ga", "N", "N", "N", "N", "Ga", "Ga", "Ga", "Ga", "N", "N", "N", "N", "Ga", "Ga", "Ga", "Ga", "N", "N", "N", "N", "Ga", "Ga", "Ga", "Ga", "P", "P", "Ni", "Ni", "Ni", "Ni", "Ni", "Ni", "P", "P", "Ni", "Ni", "Ni", "Ni", "P", "P", "Ni", "Ni", "Ni", "Ni", "P", "P", "Ni", "Ni", "Ni", "Ni", "P", "P", "Ni", "Ni", "Ni", "Ni", "P", "P", "Ni", "Ni", "Ni", "Ni", "P", "P", "Ni", "Ni", "Ni", "Ni", "P", "P"], "cartesian_positions_angstrom": [[3.189, 0.924, -15.772], [-0.001, 0.865, -15.782], [0.0, 3.703, -14.778], [3.189, 3.819, -14.734], [4.666, 2.153, -14.38], [1.714, 2.153, -14.379], [1.73, 0.056, -13.831], [4.654, 0.056, -13.832], [0.004, 1.689, -13.174], [-1.69, 3.466, -12.589], [1.699, 3.465, -12.588], [3.192, 5.135, -12.405], [0.005, 4.91, -12.366], [0.007, 5.472, -10.721], [1.611, 2.791, -10.72], [-1.6, 2.79, -10.72], [3.195, 5.512, -10.676], [3.194, 1.871, -10.149], [0.006, 1.9, -10.129], [1.612, 4.561, -9.963], [-1.6, 4.561, -9.963], [3.192, 1.829, -8.16], [0.003, 1.841, -8.149], [1.598, 4.611, -8.059], [-1.592, 4.611, -8.06], [1.6, 2.743, -7.469], [4.783, 2.743, -7.469], [0.003, 0.026, -7.437], [3.191, 0.02, -7.436], [0.002, 0.005, -5.504], [4.783, 2.758, -5.522], [0.002, 5.526, -5.503], [1.597, 2.758, -5.522], [1.596, 4.6, -4.865], [3.19, 1.844, -4.859], [-1.593, 4.6, -4.865], [0.002, 1.846, -4.86], [1.594, 4.602, -2.917], [3.188, 1.841, -2.917], [-1.594, 4.602, -2.917], [0.0, 1.841, -2.917], [0.0, 0.0, -2.277], [4.783, 2.761, -2.277], [0.0, 5.522, -2.277], [1.594, 2.761, -2.277], [0.0, 0.0, -0.32], [4.783, 2.761, -0.32], [0.0, 5.522, -0.32], [1.594, 2.761, -0.32], [1.594, 4.602, 0.32], [3.188, 1.841, 0.32], [-1.594, 4.602, 0.32], [0.0, 1.841, 0.32], [1.594, 4.602, 2.277], [3.188, 1.841, 2.277], [-1.594, 4.602, 2.277], [0.0, 1.841, 2.277], [0.0, 0.0, 2.917], [4.783, 2.761, 2.917], [0.0, 5.522, 2.917], [1.594, 2.761, 2.917], [-0.001, 0.002, 4.873], [4.781, 2.758, 4.876], [-0.001, 5.524, 4.873], [1.593, 2.758, 4.876], [1.593, 4.602, 5.5], [3.187, 1.841, 5.512], [-1.595, 4.602, 5.5], [-0.001, 1.841, 5.512], [-1.597, 4.6, 7.451], [1.592, 4.6, 7.451], [3.186, 1.841, 7.478], [-0.003, 1.841, 7.478], [-1.597, 2.774, 8.095], [-0.003, 5.509, 8.091], [1.591, 2.774, 8.095], [3.186, 5.509, 8.091], [-0.004, 5.505, 10.034], [3.184, 5.505, 10.033], [-1.599, 2.786, 10.074], [1.59, 2.786, 10.074], [-0.004, 1.837, 10.62], [3.184, 1.837, 10.62], [1.59, 4.622, 10.797], [-1.599, 4.622, 10.797], [-0.007, 1.381, 12.984], [3.182, 1.38, 12.984], [1.588, 5.429, 13.144], [-1.602, 5.429, 13.144], [3.182, 3.568, 13.384], [-0.007, 3.569, 13.384], [4.776, 1.959, 14.525], [1.588, 1.959, 14.525], [1.588, 4.053, 14.871], [-1.601, 4.053, 14.871], [3.181, 0.11, 15.249], [-0.007, 0.11, 15.25], [3.181, 2.8, 16.375], [-0.007, 2.798, 16.376], [4.775, 1.239, 16.643], [1.588, 1.239, 16.643], [1.588, 4.671, 17.006], [-1.599, 4.671, 17.006], [-0.007, 0.609, 18.499], [3.182, 0.608, 18.502], [3.183, 3.97, 18.451], [-0.006, 3.969, 18.452], [4.777, 2.505, 18.435], [1.589, 2.505, 18.435], [1.587, 4.626, 19.926], [-1.597, 4.627, 19.926], [4.776, 1.197, 20.222], [1.591, 1.197, 20.222], [3.184, 2.753, 20.503], [-0.005, 2.748, 20.509], [-0.004, 0.006, 21.753], [3.185, -0.027, 21.78], [1.605, 3.963, 22.041], [-1.611, 3.963, 22.04], [1.607, 1.858, 22.331], [4.766, 1.858, 22.331], [3.187, 3.376, 23.682], [-0.002, 3.405, 23.636], [3.187, 1.205, 23.818], [-0.001, 1.243, 23.794], [1.614, 5.279, 23.866], [-1.616, 5.279, 23.865], [1.59, 1.986, 25.203], [4.788, 1.985, 25.204], [1.614, 4.074, 25.681], [-1.61, 4.073, 25.68]]}, "structure_relaxed_in_r2scan": {"lattice_angstrom": [[6.377, 0.0, 0.0], [-3.188, 5.523, 0.0], [3.206, -0.844, 41.685]], "species": ["Ni", "Ni", "Ni", "Ni", "P", "P", "Ni", "Ni", "Ni", "Ni", "Ni", "P", "P", "N", "N", "N", "N", "Ga", "Ga", "Ga", "Ga", "N", "N", "N", "N", "Ga", "Ga", "Ga", "Ga", "N", "N", "N", "N", "Ga", "Ga", "Ga", "Ga", "N", "N", "N", "N", "Ga", "Ga", "Ga", "Ga", "N", "N", "N", "N", "Ga", "Ga", "Ga", "Ga", "N", "N", "N", "N", "Ga", "Ga", "Ga", "Ga", "N", "N", "N", "N", "Ga", "Ga", "Ga", "Ga", "N", "N", "N", "N", "Ga", "Ga", "Ga", "Ga", "N", "N", "N", "N", "Ga", "Ga", "Ga", "Ga", "P", "P", "Ni", "Ni", "Ni", "Ni", "Ni", "Ni", "P", "P", "Ni", "Ni", "Ni", "Ni", "P", "P", "Ni", "Ni", "Ni", "Ni", "P", "P", "Ni", "Ni", "Ni", "Ni", "P", "P", "Ni", "Ni", "Ni", "Ni", "P", "P", "Ni", "Ni", "Ni", "Ni", "P", "P", "Ni", "Ni", "Ni", "Ni", "P", "P"], "cartesian_positions_angstrom": [[3.171, 0.948, -15.761], [-0.023, 0.933, -15.788], [-0.012, 3.688, -14.768], [3.18, 3.792, -14.712], [4.662, 2.144, -14.36], [1.701, 2.147, -14.358], [1.717, 0.032, -13.839], [4.657, 0.034, -13.837], [-0.004, 1.653, -13.18], [-1.654, 3.485, -12.578], [1.657, 3.485, -12.573], [3.188, 5.106, -12.41], [-0.002, 4.915, -12.37], [0.004, 5.482, -10.716], [1.606, 2.794, -10.692], [-1.602, 2.792, -10.692], [3.193, 5.505, -10.683], [3.191, 1.876, -10.147], [0.002, 1.896, -10.136], [1.608, 4.565, -9.968], [-1.601, 4.563, -9.969], [3.192, 1.827, -8.15], [0.004, 1.836, -8.144], [1.598, 4.61, -8.057], [-1.591, 4.609, -8.058], [1.6, 2.74, -7.473], [4.784, 2.74, -7.473], [0.003, 0.022, -7.437], [3.191, 0.018, -7.436], [-0.001, 0.005, -5.5], [4.781, 2.759, -5.521], [-0.001, 5.526, -5.499], [1.594, 2.759, -5.521], [1.593, 4.6, -4.865], [3.187, 1.845, -4.861], [-1.596, 4.6, -4.865], [-0.001, 1.846, -4.862], [1.594, 4.602, -2.917], [3.188, 1.841, -2.917], [-1.594, 4.602, -2.917], [0.0, 1.841, -2.917], [0.0, 0.0, -2.277], [4.783, 2.761, -2.277], [0.0, 5.522, -2.277], [1.594, 2.761, -2.277], [0.0, 0.0, -0.32], [4.783, 2.761, -0.32], [0.0, 5.522, -0.32], [1.594, 2.761, -0.32], [1.594, 4.602, 0.32], [3.188, 1.841, 0.32], [-1.594, 4.602, 0.32], [0.0, 1.841, 0.32], [1.594, 4.602, 2.277], [3.188, 1.841, 2.277], [-1.594, 4.602, 2.277], [0.0, 1.841, 2.277], [0.0, 0.0, 2.917], [4.783, 2.761, 2.917], [0.0, 5.522, 2.917], [1.594, 2.761, 2.917], [-0.006, 0.012, 4.867], [4.777, 2.769, 4.87], [-0.006, 5.535, 4.867], [1.588, 2.769, 4.87], [1.588, 4.613, 5.502], [3.182, 1.852, 5.515], [-1.6, 4.613, 5.502], [-0.006, 1.852, 5.515], [-1.6, 4.619, 7.447], [1.589, 4.62, 7.447], [3.183, 1.859, 7.473], [-0.006, 1.86, 7.473], [-1.6, 2.794, 8.1], [-0.006, 5.527, 8.099], [1.589, 2.794, 8.1], [3.183, 5.527, 8.099], [-0.009, 5.532, 10.035], [3.179, 5.532, 10.035], [-1.605, 2.815, 10.069], [1.585, 2.815, 10.069], [-0.01, 1.865, 10.624], [3.178, 1.864, 10.626], [1.585, 4.654, 10.814], [-1.604, 4.653, 10.814], [0.006, 1.371, 12.968], [3.194, 1.367, 12.972], [1.601, 5.422, 13.168], [-1.592, 5.422, 13.168], [3.203, 3.546, 13.399], [0.013, 3.548, 13.398], [4.785, 1.921, 14.545], [1.59, 1.922, 14.545], [1.611, 4.017, 14.868], [-1.576, 4.017, 14.869], [3.191, 0.071, 15.276], [0.004, 0.068, 15.281], [3.184, 2.783, 16.399], [-0.007, 2.782, 16.402], [4.776, 1.206, 16.648], [1.589, 1.208, 16.647], [1.584, 4.638, 17.015], [-1.598, 4.64, 17.016], [-0.006, 0.587, 18.448], [3.182, 0.588, 18.448], [3.184, 3.945, 18.451], [-0.005, 3.941, 18.457], [4.778, 2.485, 18.452], [1.591, 2.483, 18.451], [1.58, 4.62, 19.889], [-1.601, 4.621, 19.89], [4.767, 1.188, 20.235], [1.588, 1.19, 20.235], [3.178, 2.757, 20.541], [-0.014, 2.749, 20.558], [-0.012, 0.029, 21.684], [3.177, -0.02, 21.728], [1.601, 3.967, 22.027], [-1.624, 3.968, 22.029], [1.617, 1.866, 22.357], [4.743, 1.866, 22.36], [3.183, 3.379, 23.769], [-0.001, 3.4, 23.674], [3.188, 1.193, 23.828], [0.0, 1.224, 23.757], [1.611, 5.278, 23.832], [-1.615, 5.275, 23.833], [1.561, 1.949, 25.192], [4.82, 1.951, 25.194], [1.597, 4.037, 25.634], [-1.601, 4.036, 25.64]]}}, {"contact_face": "(0001)", "contact_strains_percent": [-5.0, -5.0], "area_angstrom2": 26.4, "formula": "Ga27N27Ni23P12", "electron_barrier_eV": 1.33, "hole_barrier_eV": 1.82, "interface_energy_J_per_m2": 1.2, "rough_electron_barrier_at_the_opposite_face_eV": 0.98, "k_mesh": [6, 6, 1], "largest_force_eV_per_angstrom": 0.076, "relaxation_settled": true, "thickest_mixed_layer_angstrom": 0.0, "contact_atoms": 35, "contact_atoms_over_3.6_angstrom_from_the_semiconductors": 23, "structure_from_the_learned_potential": {"lattice_angstrom": [[0.0, 5.523, 0.0], [-4.783, -2.761, 0.0], [-1.601, -3.605, 37.815]], "species": ["Ni", "Ni", "Ni", "P", "P", "Ni", "Ni", "P", "N", "N", "N", "Ga", "Ga", "Ga", "N", "N", "N", "Ga", "Ga", "Ga", "N", "N", "N", "Ga", "Ga", "Ga", "N", "N", "N", "Ga", "Ga", "Ga", "N", "N", "N", "Ga", "Ga", "Ga", "N", "N", "N", "Ga", "Ga", "Ga", "N", "N", "N", "Ga", "Ga", "Ga", "N", "N", "N", "Ga", "Ga", "Ga", "N", "N", "N", "Ga", "Ga", "Ga", "P", "P", "Ni", "Ni", "Ni", "P", "Ni", "Ni", "Ni", "Ni", "Ni", "Ni", "P", "P", "P", "Ni", "Ni", "Ni", "Ni", "Ni", "Ni", "P", "P", "P", "Ni", "Ni", "Ni"], "cartesian_positions_angstrom": [[-1.588, 0.342, -14.318], [-2.79, 2.474, -14.114], [-0.39, 2.474, -14.113], [-3.18, -0.993, -14.046], [-4.781, 1.767, -14.046], [-3.356, 0.649, -12.521], [-4.61, -2.112, -12.521], [-1.59, 1.956, -12.347], [-1.588, 2.692, -10.786], [-3.203, 0.024, -10.66], [-4.756, -2.737, -10.659], [-1.588, -0.886, -10.166], [-4.723, -0.929, -9.996], [-3.236, 1.832, -9.996], [-1.591, 4.585, -8.167], [-0.003, 1.851, -8.069], [-3.179, 1.851, -8.068], [-3.168, -0.006, -7.461], [-0.015, -0.005, -7.462], [-1.592, 2.779, -7.444], [-3.182, -0.002, -5.514], [-0.004, -0.003, -5.514], [-1.592, 2.767, -5.504], [0.004, 1.84, -4.869], [-1.593, -0.918, -4.858], [-3.188, 1.841, -4.869], [0.0, 1.841, -2.917], [-1.594, -0.92, -2.917], [-3.188, 1.841, -2.917], [-3.188, 0.0, -2.277], [0.0, 0.0, -2.277], [-1.594, 2.761, -2.277], [-3.188, 0.0, -0.32], [0.0, 0.0, -0.32], [-1.594, 2.761, -0.32], [0.0, 1.841, 0.32], [-1.594, -0.92, 0.32], [-3.188, 1.841, 0.32], [0.0, 1.841, 2.277], [-1.594, -0.92, 2.277], [-3.188, 1.841, 2.277], [-3.188, 0.0, 2.917], [0.0, 0.0, 2.917], [-1.594, 2.761, 2.917], [-3.19, -0.001, 4.873], [-0.001, -0.001, 4.873], [-1.596, 2.76, 4.873], [-0.001, 1.84, 5.507], [-1.596, -0.921, 5.507], [-3.19, 1.841, 5.507], [-4.783, -0.923, 7.464], [-1.599, -0.923, 7.464], [-3.191, 1.842, 7.464], [-0.006, -0.002, 8.096], [-3.191, 0.002, 8.096], [-1.594, 2.759, 8.096], [-0.018, -0.009, 10.053], [-3.194, 0.012, 10.053], [-1.587, 2.752, 10.053], [-1.618, -0.932, 10.712], [-3.194, 1.86, 10.712], [-4.77, -0.932, 10.713], [-4.782, 0.923, 13.006], [-1.593, 0.922, 13.007], [-3.188, 2.266, 13.148], [-1.961, -1.13, 13.151], [-4.415, -1.13, 13.15], [-3.189, -1.839, 14.835], [-3.191, 0.392, 14.855], [-0.337, -0.192, 14.857], [-1.258, 2.568, 14.856], [-3.189, 2.281, 16.61], [-4.404, -1.14, 16.61], [-1.977, -1.139, 16.61], [-1.595, 0.921, 16.581], [-4.784, 0.922, 16.581], [-3.19, -1.842, 18.366], [-3.195, 0.405, 18.368], [-0.352, -0.198, 18.371], [-1.246, 2.562, 18.372], [-3.189, 2.279, 20.143], [-4.406, -1.142, 20.122], [-1.976, -1.142, 20.122], [-1.598, 0.92, 20.159], [-4.782, 0.921, 20.16], [-3.19, -1.821, 21.884], [-3.196, 0.367, 21.896], [-0.385, -0.16, 21.916], [-1.213, 2.602, 21.919]]}, "structure_relaxed_in_r2scan": {"lattice_angstrom": [[0.0, 5.523, 0.0], [-4.783, -2.761, 0.0], [-1.59, -3.648, 37.831]], "species": ["Ni", "Ni", "Ni", "P", "P", "Ni", "Ni", "P", "N", "N", "N", "Ga", "Ga", "Ga", "N", "N", "N", "Ga", "Ga", "Ga", "N", "N", "N", "Ga", "Ga", "Ga", "N", "N", "N", "Ga", "Ga", "Ga", "N", "N", "N", "Ga", "Ga", "Ga", "N", "N", "N", "Ga", "Ga", "Ga", "N", "N", "N", "Ga", "Ga", "Ga", "N", "N", "N", "Ga", "Ga", "Ga", "N", "N", "N", "Ga", "Ga", "Ga", "P", "P", "Ni", "Ni", "Ni", "P", "Ni", "Ni", "Ni", "Ni", "Ni", "Ni", "P", "P", "P", "Ni", "Ni", "Ni", "Ni", "Ni", "Ni", "P", "P", "P", "Ni", "Ni", "Ni"], "cartesian_positions_angstrom": [[-1.593, 0.333, -14.353], [-2.795, 2.457, -14.113], [-0.392, 2.456, -14.115], [-3.18, -1.011, -14.049], [-4.79, 1.75, -14.05], [-3.337, 0.603, -12.53], [-4.634, -2.157, -12.532], [-1.594, 1.915, -12.353], [-1.592, 2.677, -10.791], [-3.214, 0.03, -10.648], [-4.752, -2.731, -10.65], [-1.592, -0.88, -10.174], [-4.731, -0.928, -9.996], [-3.235, 1.834, -9.995], [-1.593, 4.584, -8.168], [-0.006, 1.85, -8.065], [-3.18, 1.85, -8.064], [-3.17, -0.007, -7.466], [-0.016, -0.007, -7.465], [-1.593, 2.778, -7.445], [-3.182, -0.003, -5.513], [-0.006, -0.003, -5.513], [-1.593, 2.767, -5.5], [0.002, 1.84, -4.871], [-1.594, -0.919, -4.859], [-3.189, 1.84, -4.871], [0.0, 1.841, -2.917], [-1.594, -0.92, -2.917], [-3.188, 1.841, -2.917], [-3.188, 0.0, -2.277], [0.0, 0.0, -2.277], [-1.594, 2.761, -2.277], [-3.188, 0.0, -0.32], [0.0, 0.0, -0.32], [-1.594, 2.761, -0.32], [0.0, 1.841, 0.32], [-1.594, -0.92, 0.32], [-3.188, 1.841, 0.32], [0.0, 1.841, 2.277], [-1.594, -0.92, 2.277], [-3.188, 1.841, 2.277], [-3.188, 0.0, 2.917], [0.0, 0.0, 2.917], [-1.594, 2.761, 2.917], [-3.19, 0.001, 4.868], [-0.002, 0.001, 4.868], [-1.596, 2.762, 4.868], [-0.001, 1.842, 5.504], [-1.597, -0.92, 5.504], [-3.19, 1.843, 5.504], [-4.784, -0.919, 7.457], [-1.6, -0.92, 7.456], [-3.192, 1.846, 7.457], [-0.008, 0.0, 8.092], [-3.192, 0.007, 8.092], [-1.595, 2.762, 8.093], [-0.02, -0.003, 10.045], [-3.194, 0.022, 10.046], [-1.586, 2.758, 10.046], [-1.621, -0.926, 10.713], [-3.195, 1.87, 10.712], [-4.768, -0.927, 10.711], [-4.784, 0.936, 13.043], [-1.598, 0.932, 13.046], [-3.19, 2.286, 13.144], [-1.969, -1.123, 13.147], [-4.415, -1.12, 13.143], [-3.196, -1.825, 14.836], [-3.197, 0.394, 14.856], [-0.335, -0.171, 14.858], [-1.272, 2.587, 14.858], [-3.196, 2.299, 16.61], [-4.406, -1.13, 16.617], [-1.986, -1.13, 16.612], [-1.604, 0.933, 16.588], [-4.789, 0.934, 16.589], [-3.194, -1.842, 18.378], [-3.199, 0.421, 18.36], [-0.368, -0.194, 18.373], [-1.241, 2.568, 18.378], [-3.191, 2.27, 20.153], [-4.404, -1.161, 20.13], [-1.976, -1.16, 20.129], [-1.601, 0.907, 20.166], [-4.78, 0.905, 20.168], [-3.186, -1.853, 21.9], [-3.185, 0.323, 21.889], [-0.399, -0.188, 21.925], [-1.191, 2.572, 21.926]]}}], "notes_on_the_results": {"notes": ["the search could add or remove atoms at the chemical potentials given, as if from a reservoir, and the interface energy includes what that gained; had the two crystals been their only source, with pure elements left over, the same cells would give 1.24 J/m², or less if those elements reacted in turn"]}, "run_times": ["structure search with the learned potential PET-MAD, 2 runs (89 to 131 atoms): 574 to 752 s each on 16 vCPUs (AMD EPYC).", "r²SCAN relaxation in our DFT code, 2 runs (89 to 131 atoms): 139 to 208 s each on 16 vCPUs (Intel Xeon).", "r²SCAN single point in our DFT code (131 atoms): 1,781 s on 16 vCPUs (Intel Xeon).", "r²SCAN single point in our DFT code (89 atoms): 151 s on 16 vCPUs (Intel Xeon)."]}